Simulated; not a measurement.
{"material": "amorphous Hf₁₈Ti₇Te₇₅ oxide", "family": "optical oxide films and glasses", "design": {"base": "Te", "second": "Ti", "second_percent": 7, "third": "Hf", "third_percent": 18, "fourth": null, "fourth_percent": 0}, "nominal_atomic_percent": {"Hf": 6.0, "O": 66.67, "Te": 25.0, "Ti": 2.33}, "method": "The learned potential PET-MAD-S 1.6 cooled 6 melts of about 100 atoms (starting temperature 3000 to 3200 K) at 66 to 71 K/ps, with its pressure corrected to DFT's, to 45% of their starting temperature, and then to 300 K in a few ps. r²SCAN+rVV10 then relaxed each glass's atoms and volume at 0 K. Springs kept the hot anions from pairing. So fast a quench leaves more disorder than a real glass has, and the composition may really crystallise or unmix. VASP then calculated the cells in r²SCAN+rVV10 at one k-point, without spin. A learned potential proposes how the ions follow a strain or a field, and directions in which it slides are pinned. That can leave one cell's modulus a fifth too high. The moduli are Voigt's averages, an upper bound. Neighbours are counted within 1.32 times the cation's usual distance to its three nearest anions, and their means are over the cations. The mean bond length averages each kind of bond's median. The formation energy is from the elements' crystals and molecules, with no correction. The electrons' responses are plain r²SCAN's. The spectrum is of independent electrons on a finer mesh, with the empty bands raised by HSE06's shift. Tauc's line is fitted where α is 30,000 to 200,000 per cm, and no gap is given where it ends well below the cells' lowest transitions. The index is at 633 nm, from ε∞ in a finite field, with that spectrum's dispersion.", "check_against_measurements": {"summary": "Against measurements on dense films and bulk glasses of oxides and oxynitrides, this method's mean error, and its root-mean-square error in a change, were: density 1% low and 5% (45 cases); Young's modulus 18% low and 21% (29 cases); index 1% high and 3% (34 cases); dielectric constant κ 3% low and 37% (76 cases); Tauc gap 13% low and 23% (31 cases, and 1 with no value). Over amorphous materials of all sorts, they were 1% high and 2% for 50 bond lengths, and 1% high and 13% for 53 coordination numbers. No formation energy or thermal conductivity was compared.", "properties": {"density": {"bar": "met", "least_change_taken_as_resolved": "12%"}, "Young's modulus": {"bar": "missed, with an error in a change of 21% (23% among films), against a bar of 11% and 64% for predicting no change", "least_change_taken_as_resolved": "26%"}, "refractive index": {"bar": "missed, with an error in a change of 4.1% among films, against a bar of 3.5% and 19% for predicting no change", "least_change_taken_as_resolved": "7%"}, "dielectric constant κ": {"bar": "missed, with an error in a change of 37% (45% among films), against a bar of 15% and 90% for predicting no change", "least_change_taken_as_resolved": "57%"}, "Tauc gap": {"bar": "missed, with an error in a change of 23%, against a bar of 9% and 39% for predicting no change", "least_change_taken_as_resolved": "26%"}, "mean bond length": {"bar": "missed, with an error in a change of 2.7% among films, against a bar of 2% and 22% for predicting no change", "least_change_taken_as_resolved": "4%"}, "mean coordination number": {"bar": "missed, with an error in a change of 13% (15% among films), against a bar of 10% and 69% for predicting no change", "least_change_taken_as_resolved": "17%"}}}, "density_g_per_cm3": {"mean": 5.893, "standard_error": 0.041, "cells": 6}, "youngs_modulus_gpa": {"mean": 56.869, "standard_error": 1.994, "cells": 6}, "refractive_index": {"mean": 2.131, "standard_error": 0.01, "cells": 4}, "static_dielectric_constant": {"mean": 18.949, "standard_error": 0.836, "cells": 4}, "tauc_gap_ev": {"mean": 3.646, "standard_error": 0.105, "cells": 4}, "mean_coordination": {"mean": 4.525, "standard_error": 0.041, "cells": 6}, "mean_bond_length_angstrom": {"mean": 1.989, "standard_error": 0.002, "cells": 6}, "formation_energy_ev_per_atom": {"mean": -1.725, "standard_error": 0.012, "cells": 6}, "neighbours": {"Hf": {"O": {"number": 6.694, "median_distance_angstrom": 2.122}}, "O": {"Hf": {"number": 0.602, "median_distance_angstrom": 2.122}, "Te": {"number": 1.46, "median_distance_angstrom": 1.939}, "Ti": {"number": 0.2, "median_distance_angstrom": 1.956}}, "Te": {"O": {"number": 3.893, "median_distance_angstrom": 1.939}}, "Ti": {"O": {"number": 5.714, "median_distance_angstrom": 1.956}}}, "spectrum": {"note": "Near and below the gap it includes the defect states that so fast a quench leaves.", "photon_energy_ev": [2.6, 3.1, 3.6, 4.1, 4.6, 5.1, 5.6, 6.1, 6.6], "epsilon_2": [0.0, 0.0, 0.001, 0.274, 1.294, 2.464, 3.771, 4.853, 5.401]}, "notes_on_the_results": {"remarks": ["HSE06's highest filled and lowest empty levels at Γ, which may be a defect's, lie 3.73, 3.76, 3.73, 4.03 eV apart in the cells. It puts the six levels on each side of the gap 0.95 eV further apart, on average, than r²SCAN does.", "Tauc's line is fitted to the cells' mean r²SCAN spectrum of independent electrons, raised by that much, where α is 30,000 to 200,000 cm⁻¹. α first reaches 10,000 cm⁻¹ at 3.90 eV and 100,000 cm⁻¹ at 4.55 eV.", "The cells' own indices are 2.108, 2.132, 2.127, 2.155, and those cells' mean density is 5.890 g/cm³."]}, "run_times": ["melt and quench on the learned potential PET-MAD-S 1.6, 6 runs (99 to 102 atoms): 8,235 to 8,719 s each on 4 vCPUs (AMD EPYC).", "r²SCAN+rVV10 relaxation in VASP, 6 runs (99 to 102 atoms): 413 to 1,241 s each on 16 vCPUs (AMD EPYC, Intel Xeon).", "r²SCAN response to a field in VASP, 4 runs (99 to 102 atoms): 848 to 2,284 s each on 16 vCPUs (AMD EPYC, Intel Xeon).", "r²SCAN+rVV10 force constants in VASP, 4 runs (99 to 102 atoms): 560 to 767 s each on 16 vCPUs (AMD EPYC).", "r²SCAN+rVV10 elastic constants in VASP, 6 runs (99 to 102 atoms): 886 to 2,101 s each on 16 vCPUs (AMD EPYC, Intel Xeon).", "HSE06 levels in VASP, 4 runs (99 to 102 atoms): 251 to 282 s each on 16 vCPUs (AMD EPYC, Intel Xeon).", "r²SCAN optical spectrum in VASP, 4 runs (99 to 102 atoms): 732 to 1,083 s each on 16 vCPUs (AMD EPYC, Intel Xeon)."]}